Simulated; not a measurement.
{"property": "hyperfine couplings of a paramagnetic defect, as ESR and ENDOR would see them", "host": "monoclinic ZrO₂", "formula": "ZrO2", "defect": "Rh on a site of Zr", "symbol": "Rh_Zr", "charge": 2, "spin_S": "3/2", "method": "Every coupling is calculated by DFT, and not measured, in the plane-wave PAW program VASP 6.6.1 (a patched build), with the tensors as in Szász, Hornos, Marsman and Gali (Phys. Rev. B 88, 075202). Each is under its method's name: the screened hybrid HSE06; DD-PBE0, an unscreened hybrid with a share of 1/ε∞ = 0.206 of exact exchange (with ε∞ from r²SCAN in our DFT code); the meta-GGA r²SCAN; or the GGA PBEsol. With less exact exchange a trapped carrier tends to spread further. The cell has 144 sites, on r²SCAN's lattice from our DFT code, with the Γ point alone, a cutoff of 400 eV and the PAW files O, Rh_sv_GW and Zr_sv_GW. The starting structure and the spin came from an earlier search over sites, shapes and spins, in r²SCAN and HSE06 in our DFT code. HSE06 relaxed it at that spin, aiming at forces under 0.05 eV/Å. Each method was then made self-consistent at that one structure and spin, from HSE06's orbitals. The contact term includes VASP's perturbative term for the core's polarisation at O and Rh, which VASP finds with a GGA's potential in every method. It leaves out the frozen core's polarisation at Zr. No zero-field splitting is given, since this method can't give one for spins on heavier atoms or on separate anions. The calculation is scalar-relativistic, with no spin–orbit coupling, and so has no g shift and no orbital term. It has no vibrations either. Nuclear spins, moments and abundances are from EasySpin's table, after Stone (IAEA INDC(NDS)-0658 and 0650).", "lab_check": "For transition-metal guests' own nuclei, the method missed its check against 28 measured couplings: HSE06's median error in a coupling's size was 39%, with 8 within 30%. DD-PBE0's was 39%, r²SCAN's 51% and PBEsol's 48%. Even the 16 d³ and d⁵ ions of V to Fe, which have little orbital moment, were all too small in size in HSE06, by 30 to 57%. The 5 d⁷ and d⁸ ions of Co, Ni and Cu, whose orbital term is left out, were all too large, by 15 to 216%. For nuclei other than transition-metal guests' own, the method passed its check against 73 measured couplings of 45 centres: HSE06's median error in a coupling's size was 7%, with 65 within 30%. DD-PBE0's was 7%, r²SCAN's 10% and PBEsol's 19%. HSE06's median error in 16 measured quadrupole couplings' sizes was 8%, and 58 of 71 centres had the point group of their source's model. Signs weren't checked, and many of the measured values were read from abstracts or from others' tables. Another 8 measured centres have no finished calculation.", "known_error": "In tests in HSE06 on a few centres, the largest coupling of the atom with the most spin changed by up to 7% in a cell twice as large (5 centres, in SiC, AlN, Si₃N₄ and HfO₂), by up to 3% with a higher cutoff and finer grids (9 centres), and by under 1% when relaxed further (10). In the first two of those tests, weaker couplings changed by up to 11% and 6%. All of those were at the Γ point. For five more centres in smaller cells of InGaZnO₄, In₂O₃ and ZnO, three of them at a mean-value point, the higher cutoff and finer grids changed none by over 4%. In narrower gaps the spin reaches further, and the errors are larger: for Se⁺ in Si, in PBEsol, 512 sites on a mesh changed the nearest Si's coupling by about 20%, and a weaker one by over a factor of two. Each PAW file was tested on a few small radicals or free ions, against all-electron X2C in PySCF in the same functional, with the coupling's operator by our own code. Each isotope below has VASP's error in a for the worst test with s-like spin, and for the worst with pure p or d spin, whose a comes from polarisation alone, where there was such a test. Those errors are percentages of the all-electron HSE06 value, and a positive one lies on the side away from zero. With p or d spin, much of r²SCAN's and PBEsol's difference from HSE06 in a is this error in the core's treatment, so b and the atoms' spins compare the functionals more fairly. The field gradients weren't tested in that way. Quadrupole couplings of B, Zn, Ga, Ge and In may be somewhat off. Searching 47 defects again, with three times the random moves, found a state that was over 0.1 eV lower at 5 of their 154 stable charges (3%), all in oxides.", "definitions": "Couplings are for H = S·A·I, with the state's whole spin S, and include the sign of the isotope's magnetic moment. The isotropic part a is the contact term. The axial part b is half of the dipolar principal value of largest size, so an axial tensor has a + 2b along its axis and a − b across it. At g = 2, 28.0 MHz splits a line by 1 mT. Vzz is the electric field gradient's principal value of largest size, and η is |Vxx − Vyy|/|Vzz|. In the methods other than HSE06, b and Vzz are from the principal values whose axes lie nearest to HSE06's. An atom's spin is the net spin, in electrons, of all the space that is nearer to it than to any other atom, so a vacancy's is shared among its neighbours. The parts by angular momentum are those within its PAW sphere, which misses much of a diffuse orbital and can take in some of a neighbour's. Places are in Å from the defect's middle. They and the axes are in the Cartesian frame of the primitive cell below. A small v is a vacancy.", "notes": ["The search met a lower state, at this charge or another, in which the host had rearranged further or another defect had formed. That state wasn't taken as a start.", "Another state, with S = 1/2, was relaxed too, and in HSE06 lies 0.17 eV above this one.", "Spin lies in the d shell of Rh. Except in high-spin d⁵ and octahedral d³, the missing orbital term can change its couplings by up to a factor of three, or even their sign.", "A small a of Zr is rough, and wasn't used in finding the point group. The couplings were calculated with VASP's fine grid doubled. "], "structure_in_HSE06": {"in_words": "One Rh lies 0.30 Å from a 7-fold site of Zr, with 6 O at 1.83 to 2.13 Å.", "atoms_as_element_x_y_z_spin": ["Rh 0.00 0.00 0.00 1.14", "O -0.80 -1.32 0.98 0.56", "O -0.67 -0.73 -1.63 0.09", "O -1.60 1.05 -0.09 0.11", "O 1.07 1.39 -0.97 0.06", "O 1.60 -1.18 -0.62 0.03", "O 0.79 1.15 1.61 0.06", "O 1.42 -1.33 2.12 0.80"]}, "spin_on_all_atoms_by_element": {"HSE06": {"O": 1.9, "Rh": 1.14, "Zr": -0.03}, "DD-PBE0": {"O": 1.91, "Rh": 1.12, "Zr": -0.03}, "r²SCAN": {"O": 1.92, "Rh": 1.11, "Zr": -0.03}, "PBEsol": {"O": 1.88, "Rh": 1.12, "Zr": 0.0}}, "isotopes": {"¹⁰³Rh": {"I": "1/2", "γ/2π_MHz/T": -1.348, "natural_abundance_percent": 100.0, "tests_on_radicals": {"with pure d spin": {"all_electron_a_in_HSE06_MHz": 95.3, "VASP's_error_percent": {"HSE06": 2, "r²SCAN": 7, "PBEsol": 1}}}}, "¹⁷O": {"I": "5/2", "γ/2π_MHz/T": -5.774, "Q_barn": -0.0256, "natural_abundance_percent": 0.038, "tests_on_radicals": {"with s-like spin": {"all_electron_a_in_HSE06_MHz": -275, "VASP's_error_percent": {"HSE06": 3, "r²SCAN": 15, "PBEsol": 6}}, "with pure p spin": {"all_electron_a_in_HSE06_MHz": -58.8, "VASP's_error_percent": {"HSE06": 5, "r²SCAN": 69, "PBEsol": 19}}, "VASP's_error_in_b_in_HSE06_percent": 2}}, "⁹¹Zr": {"I": "5/2", "γ/2π_MHz/T": -3.975, "Q_barn": -0.176, "natural_abundance_percent": 11.22, "tests_on_radicals": {"with pure d spin": {"all_electron_a_in_HSE06_MHz": 241, "VASP's_error_percent": {"HSE06": 16, "r²SCAN": 58}}, "with s-like spin": {"all_electron_a_in_HSE06_MHz": -255, "VASP's_error_percent": {"HSE06": -12, "r²SCAN": -9, "PBEsol": -10}}, "VASP's_error_in_b_in_HSE06_percent": 0}}}, "about_the_shells": "No symmetry was imposed on the runs. The approximate point group has those of the crystal's operations that keep the nearby atoms within 0.07 Å (0.2 Å in a flexible network, if its bonds match), and the main spins and their couplings within 15%, in HSE06 or on a mesh if one was run. Spins and tensors are averaged over it, since the supercell and its k-point often have less symmetry than the defect. Where they split like nuclei by more than that, the group found is too low. A shell is the nuclei of one element that lie about as far from the defect's middle and whose principal values match within about 5% of the largest, by symmetry or by chance. Its values are their mean, and its place, neighbours and axis are those of one of them. Only the defect's own atoms, those with the most spin and the most strongly coupled are given, and none that lies nearly as close to the defect's image in the next cell. The values are for one frozen structure, whose spin can be gathered on fewer atoms than ESR finds. A real centre that hops or tunnels between like distortions shows their average, and one on another of the host's sites may differ.", "approximate_point_group": "C1", "shells": [{"nucleus": "¹⁰³Rh", "count": 1, "role": "the defect's own and the one with the most spin in HSE06", "place_Å": "0.00 0.00 0.00", "neighbours": "6 O at 1.83 to 2.13 Å", "spin_on_each_atom": {"HSE06": 1.139, "DD-PBE0": 1.123, "r²SCAN": 1.109, "PBEsol": 1.117}, "spin_in_its_sphere_in_HSE06": {"s": 0.003, "p": -0.001, "d": 1.129, "f": 0.001}, "isotropic_a_MHz": {"HSE06": 26.4, "DD-PBE0": 25.6, "r²SCAN": 24.3, "PBEsol": 17.3}, "core's_part_of_a_in_HSE06_MHz": 8.36, "axial_b_MHz": {"HSE06": -6.96, "DD-PBE0": -6.82, "r²SCAN": -5.66, "PBEsol": -3.81}, "principal_values_in_HSE06_MHz": [34.5, 32.2, 12.4], "axis_of_b_in_HSE06": "0.36 0.68 -0.64"}, {"nucleus": "¹⁷O", "count": 1, "place_Å": "1.42 -1.33 2.12", "from_the_nearest_atom_with_the_most_spin_Å": 2.87, "neighbours": "3 Zr at 2.18 to 2.25 Å and 1 O at 2.49 Å", "spin_on_each_atom": {"HSE06": 0.798, "DD-PBE0": 0.774, "r²SCAN": 0.693, "PBEsol": 0.49}, "spin_in_its_sphere_in_HSE06": {"s": 0.012, "p": 0.658}, "isotropic_a_MHz": {"HSE06": -16.2, "DD-PBE0": -14.7, "r²SCAN": -28.8, "PBEsol": -6.53}, "core's_part_of_a_in_HSE06_MHz": 35.0, "axial_b_MHz": {"HSE06": -40.6, "DD-PBE0": -39.6, "r²SCAN": -35.6, "PBEsol": -23.6}, "principal_values_in_HSE06_MHz": [-97.4, 25.0, 23.9], "axis_of_b_in_HSE06": "0.56 -0.48 0.68", "quadrupole_coupling_eQVzz/h_MHz": {"HSE06": -13.2, "DD-PBE0": -12.7, "r²SCAN": -10.9, "PBEsol": -6.04}, "η_in_HSE06": 0.03}, {"nucleus": "¹⁷O", "count": 1, "place_Å": "-0.80 -1.32 0.98", "from_the_nearest_atom_with_the_most_spin_Å": 1.83, "neighbours": "1 Rh at 1.83 Å and 2 Zr at 2.29 to 2.56 Å", "spin_on_each_atom": {"HSE06": 0.555, "DD-PBE0": 0.551, "r²SCAN": 0.539, "PBEsol": 0.547}, "spin_in_its_sphere_in_HSE06": {"s": 0.01, "p": 0.463}, "isotropic_a_MHz": {"HSE06": -16.3, "DD-PBE0": -14.3, "r²SCAN": -22.8, "PBEsol": -8.39}, "core's_part_of_a_in_HSE06_MHz": 26.1, "axial_b_MHz": {"HSE06": 15.3, "DD-PBE0": 15.0, "r²SCAN": 14.3, "PBEsol": 14.0}, "principal_values_in_HSE06_MHz": [-41.0, -22.1, 14.2], "axis_of_b_in_HSE06": "0.28 0.74 -0.61", "quadrupole_coupling_eQVzz/h_MHz": {"HSE06": -2.94, "DD-PBE0": -2.98, "r²SCAN": -3.18, "PBEsol": -3.14}, "η_in_HSE06": 0.46}, {"nucleus": "¹⁷O", "count": 2, "place_Å": "-1.60 1.05 -0.09", "from_the_nearest_atom_with_the_most_spin_Å": 1.91, "neighbours": "1 Rh at 1.91 Å and 2 Zr at 2.11 to 2.19 Å", "spin_on_each_atom": {"HSE06": 0.103, "DD-PBE0": 0.109, "r²SCAN": 0.12, "PBEsol": 0.143}, "spin_in_its_sphere_in_HSE06": {"s": 0.002, "p": 0.081}, "isotropic_a_MHz": {"HSE06": -3.76, "DD-PBE0": -3.52, "r²SCAN": -5.73, "PBEsol": -2.66}, "core's_part_of_a_in_HSE06_MHz": 4.58, "axial_b_MHz": {"HSE06": -6.8, "DD-PBE0": -6.9, "r²SCAN": -6.73, "PBEsol": -5.71}, "principal_values_in_HSE06_MHz": [-17.4, 4.01, 2.08], "axis_of_b_in_HSE06": "0.66 0.50 -0.57", "quadrupole_coupling_eQVzz/h_MHz": {"HSE06": -6.48, "DD-PBE0": -6.32, "r²SCAN": -5.97, "PBEsol": -5.59}, "η_in_HSE06": 0.21}, {"nucleus": "¹⁷O", "count": 1, "place_Å": "3.07 -3.39 2.58", "from_the_nearest_atom_with_the_most_spin_Å": 5.25, "neighbours": "3 Zr at 2.06 to 2.14 Å", "spin_on_each_atom": {"HSE06": 0.057, "DD-PBE0": 0.062, "r²SCAN": 0.072, "PBEsol": 0.072}, "spin_in_its_sphere_in_HSE06": {"s": 0.001, "p": 0.051}, "isotropic_a_MHz": {"HSE06": -2.68, "DD-PBE0": -2.51, "r²SCAN": -3.61, "PBEsol": -1.43}, "core's_part_of_a_in_HSE06_MHz": 2.79, "axial_b_MHz": {"HSE06": -3.25, "DD-PBE0": -3.49, "r²SCAN": -3.83, "PBEsol": -3.48}, "principal_values_in_HSE06_MHz": [-9.17, 0.73, 0.4], "axis_of_b_in_HSE06": "-0.64 0.76 0.06", "quadrupole_coupling_eQVzz/h_MHz": {"HSE06": -0.47, "DD-PBE0": -0.52, "r²SCAN": -0.63, "PBEsol": -0.52}, "η_in_HSE06": 0.94}, {"nucleus": "¹⁷O", "count": 1, "place_Å": "0.79 1.15 1.61", "from_the_nearest_atom_with_the_most_spin_Å": 2.13, "neighbours": "1 Rh at 2.13 Å and 3 Zr at 2.20 to 2.50 Å", "spin_on_each_atom": {"HSE06": 0.056, "DD-PBE0": 0.059, "r²SCAN": 0.055, "PBEsol": 0.054}, "spin_in_its_sphere_in_HSE06": {"s": 0.002, "p": 0.047}, "isotropic_a_MHz": {"HSE06": -4.11, "DD-PBE0": -3.87, "r²SCAN": -4.51, "PBEsol": -2.87}, "core's_part_of_a_in_HSE06_MHz": 2.6, "axial_b_MHz": {"HSE06": -2.11, "DD-PBE0": -2.21, "r²SCAN": -2.37, "PBEsol": -2.31}, "principal_values_in_HSE06_MHz": [-8.34, -3.86, -0.14], "quadrupole_coupling_eQVzz/h_MHz": {"HSE06": -4.48, "DD-PBE0": -4.43, "r²SCAN": -4.34, "PBEsol": -4.53}, "η_in_HSE06": 0.25}, {"nucleus": "¹⁷O", "count": 1, "place_Å": "0.78 -1.23 4.58", "from_the_nearest_atom_with_the_most_spin_Å": 4.81, "neighbours": "4 Zr at 2.16 to 2.32 Å", "spin_on_each_atom": {"HSE06": 0.022, "DD-PBE0": 0.024, "r²SCAN": 0.028, "PBEsol": 0.029}, "spin_in_its_sphere_in_HSE06": {"s": 0.001, "p": 0.021}, "isotropic_a_MHz": {"HSE06": -1.86, "DD-PBE0": -1.79, "r²SCAN": -2.18, "PBEsol": -1.3}, "core's_part_of_a_in_HSE06_MHz": 1.13, "axial_b_MHz": {"HSE06": -1.48, "DD-PBE0": -1.56, "r²SCAN": -1.75, "PBEsol": -1.64}, "principal_values_in_HSE06_MHz": [-4.82, -0.43, -0.32], "axis_of_b_in_HSE06": "-0.43 0.29 0.86", "quadrupole_coupling_eQVzz/h_MHz": {"HSE06": -0.75, "DD-PBE0": -0.75, "r²SCAN": -0.76, "PBEsol": -0.76}, "η_in_HSE06": 0.8}, {"nucleus": "⁹¹Zr", "count": 1, "place_Å": "-0.34 -2.32 2.99", "from_the_nearest_atom_with_the_most_spin_Å": 3.8, "neighbours": "7 O at 2.03 to 2.29 Å", "spin_on_each_atom": {"HSE06": -0.013, "DD-PBE0": -0.013, "r²SCAN": -0.013, "PBEsol": -0.008}, "spin_in_its_sphere_in_HSE06": {"s": -0.003, "d": -0.011}, "isotropic_a_MHz": {"HSE06": 3.29, "DD-PBE0": 3.1, "r²SCAN": 2.88, "PBEsol": 2.31}, "axial_b_MHz": {"HSE06": 0.33, "DD-PBE0": 0.34, "r²SCAN": 0.35, "PBEsol": 0.37}, "principal_values_in_HSE06_MHz": [3.96, 3.23, 2.69], "quadrupole_coupling_eQVzz/h_MHz": {"HSE06": -43.4, "DD-PBE0": -43.4, "r²SCAN": -42.8, "PBEsol": -43.6}, "η_in_HSE06": 0.08}], "agreement_between_methods": {"about": "Each is against HSE06. The overlap is 1 − Σ|s − s′|/Σ(|s| + |s′|) over all atoms, and is 1 where their spins are the same. The counts and the mean are over the shells above that have a principal value of 5 MHz or more in HSE06, and the mean is of the changes' sizes, in the principal value whose axis lies nearest to that of HSE06's largest. DD-PBE0 has nearly HSE06's share of exact exchange in this host, so their agreement is little test.", "DD-PBE0": {"overlap_of_the_atoms'_spins": 0.99, "shells_with_the_same_sign_of_a": "6 of 6", "same_strongest_shell": true, "mean_change_in_the_largest_principal_value_percent": 3}, "r²SCAN": {"overlap_of_the_atoms'_spins": 0.95, "shells_with_the_same_sign_of_a": "6 of 6", "same_strongest_shell": true, "mean_change_in_the_largest_principal_value_percent": 11}, "PBEsol": {"overlap_of_the_atoms'_spins": 0.89, "shells_with_the_same_sign_of_a": "6 of 6", "same_strongest_shell": true, "mean_change_in_the_largest_principal_value_percent": 25}}, "host_crystal": {"space_group": "P2_1/c", "primitive_cell_Å": ["5.1534 0.0000 -0.0098", "0.0000 5.2249 0.0000", "-0.8617 0.0000 5.2606"], "supercell_matrix": [[-1, -2, -1], [1, -2, 1], [-2, 1, 1]], "nearest_image_Å": 12.5}, "run_times": ["a rough start in PBEsol or PBEsol+U, an HSE06 relaxation, and the couplings in HSE06 and then in the three other methods, in VASP (144 atoms): 13,679 s on 16 vCPUs (Intel Xeon).", "a rough start in PBEsol or PBEsol+U and an HSE06 relaxation of the other state, in VASP (144 atoms): 6,709 s on 16 vCPUs (AMD EPYC)."]}